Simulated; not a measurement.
{"material": "amorphous Ge₃₅Sb₃₁Se₂₅S₉", "family": "infrared chalcogenide glasses", "design": {"base": "Ge", "second": "Se", "second_percent": 25, "third": "Sb", "third_percent": 31, "fourth": "S", "fourth_percent": 9}, "nominal_atomic_percent": {"Ge": 35.0, "S": 9.0, "Sb": 31.0, "Se": 25.0}, "method": "A learned potential (a NEP) cooled 6 melts of about 100 atoms (starting temperature 1200 K) at 0.7 K/ps, under 0.3 GPa, and another, PET-MAD, annealed them. r²SCAN+rVV10 then relaxed each glass's atoms and volume at 0 K. The melts were cooled under a load, which was chosen to bring six trial glasses near their measured densities. So fast a quench leaves more disorder than a real glass has, and the composition may really crystallise or unmix. The cells were relaxed in r²SCAN+rVV10 at one k-point, without spin, first by VASP and then more tightly by our DFT code, which moved a cell's atoms by up to 0.59 Å. The density, the neighbours, the spectrum and HSE06's levels are our DFT code's, of the cells as it left them. The moduli, the formation energy and any dielectric constant are VASP's, of the cells as VASP had left them. A cell counts as relaxed if no force is over 0.15 eV/Å. A learned potential proposes how the ions follow a strain or a field, and directions in which it slides are pinned. That can leave one cell's modulus a fifth too high. The moduli are Voigt's averages, an upper bound. Neighbours are counted within 0.4 Å of the sum of their covalent radii but not across four-membered rings, and their means are over the atoms. The mean bond length averages each kind of bond's median. The formation energy is from the elements' crystals and molecules, whose runs had their own cutoff and k-meshes, with no correction. The electrons' responses are plain r²SCAN's. The spectrum is our DFT code's, of independent electrons on a 2×2×2 mesh, with the empty bands raised by HSE06's shift. Tauc's line is fitted where α is 100,000 to 400,000 per cm. The index is at 1550 nm, from that spectrum alone. The index leaves out the defects' absorption, below the Tauc gap or under 0.25 eV in r²SCAN. A nearly gapless cell's index can be a fifth from the others'. The gap between a cell's HSE06 levels is left out where its gap at Γ in r²SCAN+rVV10 is under 0.25 eV, as such a cell may have a lower state with spin. In plain r²SCAN the mean gap of the cells whose HSE06 gaps are given is 0.50 eV at Γ, but 0.27 eV on the spectrum's mesh, so a gap at Γ can overstate a cell's band gap.", "check_against_measurements": {"summary": "Against measurements on chalcogenide films and glasses, this method's mean error, and its root-mean-square error in a change, were: density 3% low and 4% (32 cases, and 1 with no value); Young's modulus 14% low and 20% (32 cases); index 7% high and 11% (18 cases); dielectric constant κ 4% high and 24% (8 cases, and 2 with no value); Tauc gap 22% low and 29% (27 cases). Over amorphous materials of all sorts, they were 1% high and 2% for 50 bond lengths, and 1% high and 13% for 53 coordination numbers. Between like materials the Tauc gap did no better than predicting no change. There were too few cases to judge dielectric constant κ. No formation energy or thermal conductivity was compared. The check didn't have our DFT code's relaxation, spectra and levels, so the errors with those are untested.", "properties": {"density": {"bar": "met", "least_change_taken_as_resolved": "10%"}, "Young's modulus": {"bar": "missed, with an error in a change of 20%, against a bar of 13% and 44% for predicting no change", "least_change_taken_as_resolved": "22%"}, "refractive index": {"bar": "missed, with an error in a change of 11%, against a bar of 3.5% and 22% for predicting no change", "least_change_taken_as_resolved": "13%"}, "mean bond length": {"bar": "missed, with an error in a change of 2.7% among films, against a bar of 2% and 22% for predicting no change", "least_change_taken_as_resolved": "4%"}, "mean coordination number": {"bar": "missed, with an error in a change of 13% (15% among films), against a bar of 10% and 69% for predicting no change", "least_change_taken_as_resolved": "17%"}}, "failed": {"Tauc gap, between like materials": "an error in a change of 29%, against a bar of 9% and 24% for predicting no change"}}, "density_g_per_cm3": {"mean": 5.105, "standard_error": 0.014, "cells": 6}, "youngs_modulus_gpa": null, "refractive_index": {"mean": 4.307, "standard_error": 0.056, "cells": 6}, "static_dielectric_constant": {"mean": 26.884, "standard_error": 1.601, "cells": 2}, "tauc_gap_ev": {"mean": 0.472, "standard_error": 0.074, "cells": 6}, "mean_coordination": {"mean": 3.063, "standard_error": 0.012, "cells": 6}, "mean_bond_length_angstrom": {"mean": 2.57, "standard_error": 0.004, "cells": 6}, "formation_energy_ev_per_atom": {"mean": -0.033, "standard_error": 0.003, "cells": 6}, "reuss_lower_bound_on_youngs_modulus_gpa": null, "neighbours": {"Ge": {"Ge": {"number": 1.152, "median_distance_angstrom": 2.483}, "S": {"number": 0.462, "median_distance_angstrom": 2.292}, "Sb": {"number": 1.071, "median_distance_angstrom": 2.692}, "Se": {"number": 1.138, "median_distance_angstrom": 2.42}}, "S": {"Ge": {"number": 1.796, "median_distance_angstrom": 2.292}, "Sb": {"number": 0.444, "median_distance_angstrom": 2.505}}, "Sb": {"Ge": {"number": 1.21, "median_distance_angstrom": 2.692}, "S": {"number": 0.129, "median_distance_angstrom": 2.505}, "Sb": {"number": 1.29, "median_distance_angstrom": 2.909}, "Se": {"number": 0.5, "median_distance_angstrom": 2.643}}, "Se": {"Ge": {"number": 1.593, "median_distance_angstrom": 2.42}, "Sb": {"number": 0.62, "median_distance_angstrom": 2.643}}}, "spectrum": {"note": "Near and below the gap it includes the defect states that so fast a quench leaves. There one cell's transition can dominate, and so coarse a mesh can exaggerate it. Points that those lowest transitions dominate are left out.", "photon_energy_ev": [1.0, 1.5, 2.0, 2.5, 3.0, 3.5], "epsilon_2": [6.979, 10.287, 12.171, 13.518, 14.323, 14.462]}, "each_cells_hse06_gap_between_levels_at_gamma_ev": [0.661, 0.674, 0.631, 0.82, 0.797, null], "hse06_shift_of_the_spectrum_ev": 0.27, "each_cells_refractive_index": [4.408, 4.153, 4.412, 4.213, 4.505, 4.237], "notes_on_the_results": {"why_null": "Values of youngs_modulus_gpa and reuss_lower_bound_on_youngs_modulus_gpa that aren't known to be sound are left out.", "remarks": ["Cell 2 gave no response to a field. As VASP had left it, its ε∞ was very uneven or far too large, as a level in the gap can make it, and is left out.", "Cell 3 gave no response to a field. As VASP had left it, its gap in r²SCAN is under 0.25 eV, which is too narrow for a finite field.", "HSE06's highest filled and lowest empty levels at Γ may be a defect's.", "HSE06's shift is how much further apart it puts the six levels on each side of the gap, on average, than r²SCAN does.", "Tauc's line is fitted to the cells' mean r²SCAN spectrum of independent electrons, raised by HSE06's shift, where α is 100,000 to 400,000 cm⁻¹.", "The cells that have a spectrum have a mean density of 5.105 g/cm³.", "These cells' mean spectrum absorbs at the index's wavelength (α is about 60,000 cm⁻¹), so that figure is the real part."]}, "run_times": ["melt and quench on a learned NEP in LAMMPS, and an anneal on PET-MAD-S 1.6, 6 runs (97 to 103 atoms): 1,100 to 1,210 s each on 4 vCPUs (AMD EPYC).", "r²SCAN+rVV10 relaxation in our DFT code, 6 runs (97 to 103 atoms): 97 to 488 s each on 8 vCPUs (AMD EPYC, Intel Xeon).", "r²SCAN optical spectrum and HSE06 levels in our DFT code, 6 runs (97 to 103 atoms): 102 to 237 s each on 16 vCPUs (AMD EPYC, Intel Xeon)."]}